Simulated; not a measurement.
{"series": "Core levels after adsorption of chlorinating gases on β-Si₃N₄(0001) with 6.0 NH₂ and 6.0 NH per nm²", "what_changes": "the gas", "about": "These values are gathered from the members' own records, and the series may have further members that aren't given here. A pair of members is compared in the methods that have both. The methods disagree on it if two put it in opposite orders, each by more than any stated margin, and it's otherwise too close to tell if one is within that margin. Signs are counted likewise. A percentage is null where the mean size is within the margin. Agreement between methods doesn't show that they're right.", "quantities": [{"quantity": "Cl 2p3/2 binding energy from the clean face's vacuum level, in eV", "methods_and_checks": ["Plane-wave PAW DFT in VASP 6.6.1, as the difference of total energies with and without a core hole, corrected on a surface for the hole's periodic images. Each functional takes the same structure, which r²SCAN+rVV10 in our DFT code relaxed, mostly from a learned potential's proposal. Each element's binding energies are tied to one measured line, so the functionals' agreement on their size shows little, and it's their changes between members that test them. The runs have a frozen core, and on our test molecules r²SCAN's 2p shifts of Al, Si, P and S were on average 6 to 7% larger than all-electron PySCF's, by up to 0.6 eV, and some metals' were off by as large a share or more. A small shift whose initial- and final-state parts nearly cancel can be off by a larger one. A member with unlike atoms of an element gives the sort that its note names. Unless the quantity names an element, that atom can be of another element from one member to the next, as the one that binds comes first. Outside metals each face has its own zero, its vacuum level, so a change of binding energy between faces includes that of their potentials, and spectra wouldn't show it as it stands. Members can differ in their site and coverage, and their own records have the known errors."], "members": [{"member": "Cl2", "note": "2p3/2 of Cl in Cl2 (which has no bond to the surface), bonded to Cl; the mean of 1 at 202.33 and 1 at 203.59 in r²SCAN; its own record has a doubt; its sort is unchecked against measurements. At least one line's energy was slow to settle, probably as electrons drifted into a level that the hole pulls down, so every functional's value may include some or all of that transfer. At least one line's values, but for PBEsol's, are from a second start, which stops sooner, with less transfer of electrons, and where a transfer is real the first may be the better.", "HSE06": 203.08, "PBEsol": 202.91}, {"member": "BCl3", "note": "2p3/2 of Cl in BCl3, bonded to B; its sort is unchecked against measurements", "r²SCAN": 203.12, "HSE06": 203.09, "PBEsol": 203.14}]}, {"quantity": "shift of the named atom's line from the free molecule's, in eV", "methods_and_checks": ["Plane-wave PAW DFT in VASP 6.6.1, as the difference of total energies with and without a core hole, corrected on a surface for the hole's periodic images. Each functional takes the same structure, which r²SCAN+rVV10 in our DFT code relaxed, mostly from a learned potential's proposal. Each element's binding energies are tied to one measured line, so the functionals' agreement on their size shows little, and it's their changes between members that test them. The runs have a frozen core, and on our test molecules r²SCAN's 2p shifts of Al, Si, P and S were on average 6 to 7% larger than all-electron PySCF's, by up to 0.6 eV, and some metals' were off by as large a share or more. A small shift whose initial- and final-state parts nearly cancel can be off by a larger one. A member with unlike atoms of an element gives the sort that its note names. Unless the quantity names an element, that atom can be of another element from one member to the next, as the one that binds comes first. Outside metals each face has its own zero, its vacuum level, so a change of binding energy between faces includes that of their potentials, and spectra wouldn't show it as it stands. Members can differ in their site and coverage, and their own records have the known errors."], "members": [{"member": "Cl2", "note": "2p3/2 of Cl in Cl2 (which has no bond to the surface), bonded to Cl; the mean of 1 at -5.59 and 1 at -4.33 in r²SCAN; counted from free Cl2's Cl bonded to Cl; its own record has a doubt; its sort is unchecked against measurements. At least one line's energy was slow to settle, probably as electrons drifted into a level that the hole pulls down, so every functional's value may include some or all of that transfer. At least one line's values, but for PBEsol's, are from a second start, which stops sooner, with less transfer of electrons, and where a transfer is real the first may be the better.", "HSE06": -4.81, "PBEsol": -5.0}, {"member": "BCl3", "note": "1s of B in BCl3, bonded to 3 Cl, and to N of the surface; counted from free BCl3's B bonded to 3 Cl; its sort is unchecked against measurements", "r²SCAN": -3.41, "HSE06": -3.52, "PBEsol": -3.38}]}]}